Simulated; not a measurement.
{"property": "capture of carriers at a defect's level", "host": "Hf₀.₅Zr₀.₅O₂ in hafnia's polar orthorhombic form, with Hf and Zr in alternate (001) planes", "formula": "HfZrO4", "space_group": "Pc", "defect": "Al on a site of Zr next to Ta on a site of Hf", "symbol": "Al_Zr–Ta_Hf", "level": "(0/-1)", "series": ["Capture at the levels of Al_Zr–Ta_Hf in Hf₀.₅Zr₀.₅O₂ in hafnia's polar orthorhombic form, with Hf and Zr in alternate (001) planes", "Capture at the (0/-1) level of Al_Zr in Hf₀.₅Zr₀.₅O₂ in hafnia's polar orthorhombic form, with Hf and Zr in alternate (001) planes, alone and with a neighbouring defect", "Capture at the (0/-1) level of Ta_Hf in Hf₀.₅Zr₀.₅O₂ in hafnia's polar orthorhombic form, with Hf and Zr in alternate (001) planes, alone and with a neighbouring defect"], "method": "Every value is calculated by DFT, and not measured, in our plane-wave PAW DFT code. Each is under its method's name: the screened hybrid HSE06; DD-r²SCAN, which is r²SCAN with a share of 1/ε∞ = 0.205 of unscreened exact exchange; the middle-range hybrid HISS; or plain r²SCAN, whose gap is too narrow. The cell has 144 sites, on r²SCAN's lattice, with one mean-value k-point and smooth cutoffs centred on 510 eV (HSE06 and HISS) and 540 eV (DD-r²SCAN and r²SCAN). Each charge's start came from a search of many sites, shapes and spins in r²SCAN and HSE06, on an earlier build. HSE06 relaxed those starts. To find two states that a downhill path joins, one charge's structure is then given the other charge and relaxed. Each method relaxed both states at those spins, and followed each along the line through the minima, with closed shells kept unpolarised. Lower electronic states were searched for at both minima's structures, and not at the other points. The points take a looser SCF tolerance than the default, which moved a test's energy by under 0.2 meV. Where the carrier leaves its orbital on the defect, the difference of the two curves is extended as a straight line. Levels have Kumagai and Oba's correction (Phys. Rev. B 89, 195205), and count from that method's own band edges. The ions beyond the cell are added, as a second vibration that a point charge displaces, to the relaxation energies, Huang–Rhys factors, light, barriers and cross-sections. Cross-sections follow Alkauskas, Yan and Van de Walle (Phys. Rev. B 90, 075202), on each method's anharmonic curves. All take HSE06's electron–phonon coupling with the bands within 26 meV of the edge, uncorrected for the cell's charge, and a point charge's Sommerfeld factor at HSE06's harmonic mean mass. That analysis is by our own code. There is no spin–orbit coupling, dispersion term, vibrational entropy or narrowing of the gap by vibrations.", "lab_check": {"result": "This kind missed most of the marks that were set before it was compared with measurements. Only its levels passed. The figures are HSE06's, mostly for Si, Ge and GaN, and no gate oxide or silicon nitride was checked.", "levels": "Passed in HSE06 and DD-r²SCAN, and missed in the other two. 55 of 57 were found, and missed by 0.13 eV on average (10% of the gap), and by up to 0.67. DD-r²SCAN's missed by 0.13, HISS's by 0.18 and r²SCAN's by 0.28. Differences within a host missed by 0.14 eV, which is 90% of their mean size, though those over 0.2 eV had the right sign in 93% of pairs. The only three in oxides (Ga₂O₃ and ZnO) were all about 0.4 eV too shallow (34 to 71% of their depth). HSE06's gaps of GaN and AlN are 8% too narrow, and the other hybrids' 5 to 16% too wide. Oxides' gaps may be further off.", "relaxation_energies": "Missed. 20 were too large by 0.17 eV on average (53% of the measured mean), as an offset and not a factor, and the other hybrids' were larger still. In GaN about 0.07 eV of that comes from how the measured ones are defined. Changes within a host were good to 28%, and those over 0.1 eV had the right sign in 96% of pairs. Ten phonon energies were 37% too low, largely as they leave out the ions beyond the cell.", "light": "Missed. All 16 energies were too low, by 0.45 eV on average (17%; DD-r²SCAN's missed by 12% and HISS's by 11%) and by up to 1.3 in ZnO, though changes over 0.2 eV within a host all had the right sign. Ten widths in GaN were within 11% on average, but their order was unreliable.", "cross_sections": "Missed badly. 30 of 44 got a value. The 16 that release under three times their relaxation energy were off by a median factor of 10, and by up to 10⁵. The other 14 were off by a median factor of about 6,000, and by up to 10¹⁰ or more, nearly all too low, as were all 7 at attractive centres.", "barriers": "Missed. The cross-sections' own had a value for only 11, which missed by 0.02 eV on average, or as much as their size. Of the 16 classical barriers on the curves, 8 were under 0.1 eV, and the rest were 0.12 to 2.3 eV. So a high barrier or a small cross-section here doesn't show that the real capture is slow."}, "known_error": "A random sample, of 69 levels of 25 defects, was repeated in HSE06 in a cell about twice as large, at one k-point. In gaps over 2 eV the levels moved by 0.3% of the gap on average, the relaxation energies by 1.5% of their mean and the barriers by 5% of theirs. In narrower gaps those were 1.3%, 7% and 27%, the last mostly in a few cases. Cross-sections typically moved under twofold, but at worst by over 10⁵ (in Ge). By the later, fuller set of those repeats, about one in nine distances between the minima, and one in seven Huang–Rhys factors, moved by 10% or more. Searching 26 crossings in all coordinates changed their barriers by about 20% of their mean, and lowered 5 by over 0.1 eV. In a small cell, VASP's HSE06 repeated 172 sums of the two relaxation energies to 0.3% of their mean in the wider gaps, and to 0.5% in the narrower. In one more it ended in another electronic state, and was 55% higher. A barrier that rests on an extended curve is rough. Searching 61 defects again, with three times the random moves, found a lower state at 7 of their 183 stable charges (4%).", "definitions": "Q is the mass-weighted distance along the straight line from the higher charge's minimum (x = 0) to the lower's (x = 1). A charge's relaxation energy is its energy at the other's structure above its own minimum. Its phonon energy is from the cell's curvature along Q about that minimum, and its Huang–Rhys factor counts the phonons in its relaxation. A barrier on the curves is the least classical energy at which the two states meet, with the carrier at its band's edge. Tunnelling or a crossing off the line can make a real activation energy far lower, and a repulsive centre's field adds to it. Marcus's is (released − λ)²/4λ, for the mean relaxation energy λ, where the two are within twofold. A capture is inverted if it releases more than the final charge's relaxation energy. Light's energies are vertical ones, between the level and that band's edge. They're given where they lie in the gap and both charges keep the carrier on the defect, and don't show that it glows. A width is at half height, for a Gaussian. It takes one vibration along the line for all those in the cell, and so is narrower than they would give wherever soft and stiff ones both take part. A cross-section is for direct capture by many phonons alone, into one final structure, and is the coefficient over √(3kT/m), with the density-of-states mass. It leaves out capture through excited or hydrogen-like states, other vibrations, Auger capture and light, so a real one can be far larger. The carrier is taken to be in its band, though many oxides trap holes by themselves. A host's atom between the sites, with an empty site beside it, has sometimes just swung aside by about 1 Å, with its bonds whole. A small v is a vacancy.", "notes_with_values_in_HSE06_unless_they_name_another_method": ["In this host HSE06 traps a hole with no defect, about 0.35 eV from its band's edge. So a defect binds one only by as much as its level is deeper than that.", "Some of these results are doubtful; see the notes after them."], "band_gap_eV": {"HSE06": 5.62, "DD-r²SCAN": 6.33, "HISS": 6.49, "r²SCAN": 4.47}, "level_above_valence_band_eV": {"HSE06": 4.89, "DD-r²SCAN": 5.21, "HISS": 5.4, "r²SCAN": 4.13}, "distance_between_the_minima_u½Å": {"HSE06": 3.42, "DD-r²SCAN": 3.4, "HISS": 3.18, "r²SCAN": 3.19}, "longest_move_of_an_atom_Å": {"HSE06": 0.49, "DD-r²SCAN": 0.49, "HISS": 0.45, "r²SCAN": 0.46}, "part_of_each_relaxation_energy_from_ions_beyond_the_cell_eV": 0.29, "states": [{"charge": 0, "net_spin_μB": 0, "structure_in_HSE06": "One Al lies on a 7-fold site of Zr, with 6 O at 1.89 to 2.11 Å. One Ta lies on a 7-fold site of Hf, with 7 O at 1.97 to 2.20 Å. Those two atoms are 3.67 Å apart.", "relaxation_energy_eV": {"HSE06": 0.92, "DD-r²SCAN": 0.96, "HISS": 1.01, "r²SCAN": 0.78}, "phonon_energy_meV": {"HSE06": 24, "DD-r²SCAN": 24, "HISS": 25, "r²SCAN": 22}, "Huang_Rhys_factor": {"HSE06": 30.0, "DD-r²SCAN": 31.0, "HISS": 32.0, "r²SCAN": 26.0}}, {"charge": -1, "net_spin_μB": 1, "structure_in_HSE06": "One Al lies 0.44 Å from a 7-fold site of Zr, with 5 O at 1.82 to 2.06 Å. One Ta lies on a 7-fold site of Hf, with 7 O at 2.01 to 2.29 Å. Those two atoms are 3.85 Å apart.", "relaxation_is_a_rough_one_from_an_extended_curve_in": "r²SCAN", "relaxation_energy_eV": {"HSE06": 0.89, "DD-r²SCAN": 0.98, "HISS": 1.07, "r²SCAN": 0.78}, "phonon_energy_meV": {"HSE06": 29, "DD-r²SCAN": 30, "HISS": 32, "r²SCAN": 27}, "Huang_Rhys_factor": {"HSE06": 24.0, "DD-r²SCAN": 27.0, "HISS": 28.0, "r²SCAN": 22.0}}], "electron_capture": {"reaction": "Al_Zr–Ta_Hf(0) + e⁻ → Al_Zr–Ta_Hf(-1)", "centre": "neutral", "energy_released_eV": {"HSE06": 0.73, "DD-r²SCAN": 1.12, "HISS": 1.09, "r²SCAN": 0.33}, "barrier_rests_on_an_extended_curve_in": "DD-r²SCAN and r²SCAN", "barrier_on_the_curves_eV": {"HSE06": 0.01, "DD-r²SCAN": 0.01, "HISS": 0.0, "r²SCAN": 0.07}, "Marcus's_barrier_eV": {"HSE06": 0.01, "DD-r²SCAN": 0.01, "HISS": 0.0, "r²SCAN": 0.06}, "emitted_light_eV": {"DD-r²SCAN": 0.14}, "absorbed_light_that_frees_the_carrier_eV": {"HSE06": 1.65, "DD-r²SCAN": 2.08, "HISS": 2.1, "r²SCAN": 1.11}, "direct_multiphonon_cross_section_at_300_K_cm²": {"HSE06": 1.5e-14, "DD-r²SCAN": 1.5e-14, "HISS": 1.6e-14, "r²SCAN": 1.2e-15}, "its_range_among_the_hybrids_in_decades": 0.0, "in_HSE06": {"coupling_eV_per_u½Å": 0.022, "coupling_taken_at": "Al_Zr–Ta_Hf(-1)", "Sommerfeld_factor_at_300_K": 1.0, "coefficient_at_300_K_cm³_per_s": 1.3e-07, "cross_section_cm²": {"150 K": 2.4e-14, "450 K": 1.1e-14}, "its_activation_energy_near_300_K_eV": -0.02}}, "hole_capture": {"reaction": "Al_Zr–Ta_Hf(-1) + h⁺ → Al_Zr–Ta_Hf(0)", "centre": "attractive", "energy_released_eV": {"HSE06": 4.89, "DD-r²SCAN": 5.21, "HISS": 5.4, "r²SCAN": 4.13}, "barrier_on_the_curves_eV": {"HSE06": "over 2.5", "DD-r²SCAN": "over 2.5", "HISS": "over 2.5", "r²SCAN": "over 2.5"}, "Marcus's_barrier_eV": {"HSE06": "over 2.5", "DD-r²SCAN": "over 2.5", "HISS": "over 2.5", "r²SCAN": "over 2.5"}, "emitted_light_eV": {"HSE06": 3.97, "DD-r²SCAN": 4.25, "HISS": 4.39, "r²SCAN": 3.35}, "its_width_at_0_K_eV": {"HSE06": 0.45, "DD-r²SCAN": 0.46, "HISS": 0.48, "r²SCAN": 0.44}, "absorbed_light_that_frees_the_carrier_eV": {"DD-r²SCAN": 6.19, "HISS": 6.47}, "doubts_on_the_cross_section": "In HSE06 the capture releases over three times its relaxation energy, where one vibration gives far too little, and other routes usually take over. An attractive centre often captures much faster through its hydrogen-like states.", "direct_multiphonon_cross_section_at_300_K_cm²": {"HSE06": "under 1e-24", "DD-r²SCAN": "under 1e-24", "HISS": "under 1e-24", "r²SCAN": "under 1e-24"}, "in_HSE06": {"coupling_eV_per_u½Å": 0.0077, "coupling_taken_at": "Al_Zr–Ta_Hf(0)", "Sommerfeld_factor_at_300_K": 9.0}}, "agreement_between_methods": {"the_level_lies": {"in the gap's upper half": "HSE06, DD-r²SCAN, HISS and r²SCAN"}, "the_lower_barrier_on_the_curves_is": {"the electron's": "HSE06, DD-r²SCAN, HISS and r²SCAN"}, "the_electron's_capture_is": {"not inverted": "HSE06 and r²SCAN", "inverted": "DD-r²SCAN and HISS"}, "the_hole's_capture_is": {"inverted": "HSE06, DD-r²SCAN, HISS and r²SCAN"}, "range_of_λ_among_the_hybrids_as_percent_of_its_mean": 13}, "atoms_in_HSE06": {"orbital_that_takes_the_carrier": "By Löwdin's projections at x = 0.4 and one k-point, which can make like atoms differ, it has 64% on Ta1 (mostly d), and 3% on the half of the atoms that is furthest from the defect.", "bonds_and_near_distances_that_change_most_Å_from_0_to_-1": ["O5–Al1 2.106 → 2.713", "Zr2–O5 2.534 → 2.142", "O7–Hf1 2.415 → 2.254", "O7–Ta1 2.029 → 2.162", "O13–Zr4 2.350 → 2.234", "O12–Zr1 2.317 → 2.211"], "columns": "atom | place at x = 0, in Å from the defect's middle | move to x = 1, in Å | moments at x = 0 and 1, in μB | Bader charges likewise", "nearest_atoms": ["Al1 | -0.26 -1.22 1.35 | 0.06 -0.12 0.16 | 0.00 0.00 | 2.59 2.58", "Ta1 | 0.26 1.22 -1.35 | 0.00 0.00 0.01 | 0.00 0.70 | 3.12 2.70", "O1 | -0.67 -2.12 2.96 | 0.01 -0.03 0.10 | 0.00 0.00 | -1.48 -1.50", "O2 | 0.74 -2.60 0.48 | 0.00 -0.05 0.07 | 0.00 0.00 | -1.48 -1.49", "O3 | -1.83 -2.06 0.50 | 0.06 0.06 0.04 | 0.00 0.00 | -1.44 -1.47", "O4 | -0.61 2.84 -2.05 | -0.05 0.08 -0.02 | 0.00 0.02 | -1.34 -1.37", "O5 | -0.88 0.17 -0.11 | -0.36 0.32 -0.10 | 0.00 0.02 | -1.40 -1.36", "O6 | 1.18 -0.17 2.26 | 0.02 -0.06 0.04 | 0.00 0.00 | -1.47 -1.48", "O7 | 1.19 -0.01 -2.66 | 0.11 -0.10 -0.02 | 0.00 0.03 | -1.34 -1.38", "O8 | 0.74 2.30 0.32 | 0.01 0.02 0.06 | 0.00 0.02 | -1.33 -1.34", "O9 | 1.70 0.16 -0.32 | -0.09 -0.07 0.05 | 0.00 0.01 | -1.31 -1.33", "O10 | -1.38 0.20 2.39 | 0.05 -0.05 -0.03 | 0.00 0.00 | -1.44 -1.45", "O11 | 1.93 2.29 -2.13 | 0.02 0.01 -0.02 | 0.00 0.02 | -1.36 -1.37", "O12 | -1.34 0.32 -2.57 | 0.00 -0.06 -0.10 | 0.00 0.02 | -1.37 -1.38", "Zr1 | -0.10 -1.09 -3.93 | 0.01 0.03 0.00 | 0.00 0.01 | 2.74 2.74", "Zr2 | -2.72 1.30 1.22 | 0.02 -0.04 -0.07 | 0.00 0.01 | 2.73 2.74", "Hf1 | 2.92 -1.09 -1.36 | -0.03 0.03 -0.03 | 0.00 0.01 | 2.77 2.77", "Zr3 | -0.09 3.95 1.17 | -0.01 0.00 0.00 | 0.00 0.02 | 2.74 2.73", "O13 | -3.69 -0.03 -0.08 | -0.11 -0.07 0.00 | 0.00 0.00 | -1.39 -1.39", "Zr4 | -5.36 -1.09 1.19 | 0.00 0.02 -0.01 | 0.00 0.00 | 2.74 2.74"]}, "curves_in_HSE06": {"columns": "x | Q in u½Å | the cell's energy in eV above its own minimum, of Al_Zr–Ta_Hf(0) | of Al_Zr–Ta_Hf(-1). Brackets mark a point that the curve leaves out, as one charge's electrons are changing their state there or before it, and a dash one that wasn't obtained.", "points": ["-1.07 | -3.66 | 2.683 | –", "-0.88 | -3.01 | 1.473 | –", "-0.66 | -2.26 | 0.657 | –", "-0.46 | -1.59 | 0.264 | (1.009)", "0.00 | 0.00 | 0.000 | 0.607", "0.20 | 0.68 | 0.028 | 0.440", "0.40 | 1.37 | 0.101 | 0.283", "0.60 | 2.05 | 0.217 | 0.144", "0.80 | 2.74 | 0.388 | 0.041", "1.00 | 3.42 | 0.637 | 0.000", "1.38 | 4.73 | 1.424 | 0.207", "1.63 | 5.58 | 2.241 | 0.632", "1.90 | 6.51 | 3.452 | 1.423", "2.18 | 7.45 | 5.059 | 2.616"]}, "repeats": {"HSE06_in_96_sites_at_one_k_point": {"level_above_valence_band_eV": 4.93, "distance_u½Å": 3.94, "relaxation_energies_eV": [0.94, 0.9], "barriers_eV": {"electron": 0.02, "hole": "over 2.5"}, "sum_of_that_cell's_own_two_relaxation_energies_at_those_structures_eV": {"HSE06 in our DFT code": 1.185, "HSE06 in VASP 6.6.1, at 600 eV": 1.188}}}, "host_crystal": {"primitive_cell_Å": ["0.0000 5.0511 0.0000", "-0.0077 0.0000 5.0781", "5.2654 0.0000 -0.0080"], "supercell_matrix": [[-2, 1, -1], [1, -2, -1], [-1, -2, 1]], "nearest_image_Å": 12.5, "means_over_directions_in_r²SCAN": {"optical_permittivity": 4.88, "static_permittivity": 23.6, "mean_longitudinal_optical_phonon_meV": 83}, "masses_of_one_band_and_valley_in_HSE06": {"electron": {"density_of_states": 1.8, "harmonic_mean": 1.8}, "hole": {"density_of_states": 2.5, "harmonic_mean": 1.7}}}, "notes_on_the_results": {"notes_with_values_in_HSE06_unless_they_name_another_method": ["This Al_Zr–Ta_Hf(0) lies 0.04 eV above the lowest that was found at that charge. The level between the two charges' lowest states is at 4.93 eV from the valence band's edge."]}, "run_times": ["HSE06 relaxation and search for lower electronic states in our DFT code, 3 runs (144 atoms): 28 to 41 s each on one H100.", "HSE06 in our DFT code: both charges' relaxations, the points of both curves, and the searches for lower electronic states, 2 runs (96 to 144 atoms): 153 to 287 s each on one H100.", "HSE06 relaxation of the perfect supercell, and band edges in the primitive cell, in our DFT code, 2 runs (96 to 144 atoms): 12 to 24 s each on one H200.", "HSE06 electron–phonon couplings with the band edges in our DFT code (144 atoms): 146 s on one H100.", "DD-r²SCAN in our DFT code: both charges' relaxations, the points of both curves, and the searches for lower electronic states (144 atoms): 403 s on one H100.", "DD-r²SCAN relaxation of the perfect supercell, and band edges in the primitive cell, in our DFT code (144 atoms): 24 s on one H200.", "HISS in our DFT code: both charges' relaxations, the points of both curves, and the searches for lower electronic states (144 atoms): 335 s on one H100.", "HISS relaxation of the perfect supercell, and band edges in the primitive cell, in our DFT code (144 atoms): 34 s on one H200.", "r²SCAN in our DFT code: both charges' relaxations, the points of both curves, and the searches for lower electronic states (144 atoms): 877 s on 32 vCPUs (Intel Xeon 6975P-C).", "r²SCAN relaxation of the perfect supercell, and band edges in the primitive cell, in our DFT code (144 atoms): 17 s on 32 vCPUs (AMD EPYC)."]}